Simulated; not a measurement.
{"formula": "Sr6P3S", "space_group": "P2_1/c", "property": "electric field gradients and quadrupole couplings", "method": {"name": "r²SCAN+rVV10", "program": "dft", "known_error": "In our tests on 74 crystals, none a known magnet or with a U, 83 quadrupole couplings lay typically 10% from the measured ones, but small ones can be far off, and in four salts with nearly degenerate d orbitals Fe's Mössbauer splittings were mostly 1.6 to 3 times too large."}, "notes": ["The gradients are for atoms at rest. Vzz is the tensor's principal value of largest size. A coupling is the size of eQVzz/h, for the isotope's tabulated quadrupole moment Q (Stone, IAEA, INDC(NDS)-0833, 2021). A site's number counts its element's sites in the structure's order.", "The gradients are those of the magnetic state, whose order, uneven filling of the orbitals or slight distortion can give a site a gradient or an asymmetry that the structure's symmetry forbids. Where it makes a site's atoms differ, the largest is given. An NQR line leaves out the hyperfine field of that order, which would split it."], "caution": "Some of these results are doubtful; see the notes after them.", "values": {"sites": {"Sr1": {"Vzz_1e21_V_per_m2": 6.37, "asymmetry": 0.53, "isotope": "87Sr", "quadrupole_coupling_size_MHz": 47.0, "highest_NQR_line_MHz": 7.65}, "Sr2": {"Vzz_1e21_V_per_m2": -9.06, "asymmetry": 0.52, "isotope": "87Sr", "quadrupole_coupling_size_MHz": 66.8, "highest_NQR_line_MHz": 10.9}, "Sr3": {"Vzz_1e21_V_per_m2": -6.87, "asymmetry": 0.78, "isotope": "87Sr", "quadrupole_coupling_size_MHz": 50.6, "highest_NQR_line_MHz": 8.01}, "P1": {"Vzz_1e21_V_per_m2": 3.14, "asymmetry": 0.72}, "P2": {"Vzz_1e21_V_per_m2": -2.31, "asymmetry": 0.72}, "S": {"Vzz_1e21_V_per_m2": -2.18, "asymmetry": 0.97, "isotope": "33S", "quadrupole_coupling_size_MHz": 3.66, "highest_NQR_line_MHz": 2.1}}}, "structure": {"cell": {"a": 7.319, "b": 8.078, "c": 12.961, "beta": 123.58}, "sites": [["Sr", "4e", 0.0937, 0.0686, 0.2494], ["Sr", "4e", 0.2608, 0.69, 0.0795], ["Sr", "4e", 0.3977, 0.1854, 0.0781], ["P", "2a", 0, 0, 0], ["P", "4e", 0.2948, 0.0945, 0.7503], ["S", "2d", 0.5, 0, 0.5]], "relaxed_in": "r²SCAN+rVV10", "starting_structure": "a calculated one from the Alexandria database"}, "ground_state": {"method": "r²SCAN+rVV10", "program": "dft", "energy_above_hull_meV_per_atom": 115, "magnetic_order": "ferromagnetic", "kind_of_order_is_decided_in_this_method": false}, "notes_on_the_results": {"notes": ["By Löwdin's projections, S's p orbital along the axis of Vzz holds 1.62 electrons, and the two across it 1.60 each on average. These counts move charge from anions to cations, so they compare only between sites with like neighbours, and to about 0.03 electron. In our tests an imbalance of under 0.2 electron followed the gradient poorly.", "At Sr1, Sr2, Sr3, P1 and P2, a coarser mesh of k-points may change the gradient by up to a quarter, or by 0.04 × 10²¹ V/m² where it is small.", "Where the asymmetry is near 1, Vzz's sign and axis say little.", "The remaining notes are on the crystal's structure and ground state.", "The magnetic order is undecided, since a rougher run with opposed spins, which are slight within the atomic spheres, ended near or below parallel spins and wasn't followed up. DFT often gives a metal weak moments that the real one lacks, so this one's may not be real."]}, "run_times": {"this_property": ["r²SCAN+rVV10 single point with electric field gradients, 2 runs (20 atoms, spin-polarised): 63 s (140 k-points) and 1.9 min (288 k-points) on 16 vCPUs (AMD EPYC).", "r²SCAN+rVV10 single point (20 atoms, 140 k-points, spin-polarised): 99 s on 16 vCPUs (AMD EPYC).", "Together these used 74 vCPU-minutes."]}}